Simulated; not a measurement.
{"formula": "Cs2VO(P2O7)", "space_group": "Pnma", "property": "band gap and magnetic moments under pressure", "method": {"name": "r²SCAN+U (U = 1 eV on V), from cells of slightly less and more volume with the shape and atoms relaxed, at 0 K", "program": "dft", "known_error": "In our tests of r²SCAN on nine mostly stiff crystals without moments, the gap's dE/d ln V was on average 1.0 eV from the measured one and its dE/dP 7 meV per GPa, though a soft crystal's error per GPa can be many times that, and those tests say nothing of a magnet's slopes."}, "notes": ["The remaining notes are on the crystal's structure and ground state.", "r²SCAN+U can choose the wrong magnetic order, or give one to a crystal that really has none.", "A U can give moments to a compound with one d electron that really has none, as it does the metal SrVO₃, and VO₂, whose ions really pair."], "caution": "Some of these results are doubtful; see the notes after them.", "structure": {"cell": {"a": 13.402, "b": 7.264, "c": 9.542}, "sites": [["Cs", "4c", 0.0946, 0.25, 0.1277], ["Cs", "4c", 0.3997, 0.25, 0.914], ["V", "4c", 0.2879, 0.25, 0.4805], ["P", "8d", 0.1592, 0.0468, 0.7284], ["O", "4c", 0.1636, 0.25, 0.7996], ["O", "4c", 0.3994, 0.25, 0.5396], ["O", "8d", 0.0538, 0.5127, 0.711], ["O", "8d", 0.2154, 0.0631, 0.5882], ["O", "8d", 0.2233, 0.566, 0.8292]], "relaxed_in": "r²SCAN+U (U = 1 eV on V)", "starting_structure": "a measured one from the Crystallography Open Database"}, "values": {"gap_slope_with_pressure_meV_per_GPa": 22.9, "gap_slope_with_log_volume_eV": -0.68, "least_direct_gap_slope_with_log_volume_eV": -0.68, "log_moment_slope_with_log_volume": 0.06, "hydrostatic_bulk_modulus_GPa": 29.6}, "ground_state": {"method": "r²SCAN+U", "program": "dft", "energy_above_hull_meV_per_atom": 0, "band_gap_eV": 2.69, "magnetic_order": "ferromagnetic", "kind_of_order_is_decided_in_this_method": false}, "notes_on_the_results": {"notes": ["With 2% less and more volume (steps of 0.02 in ln V), and the shape and atoms relaxed, in the same magnetic order, the pressure changes by +0.61 and −0.57 GPa, which is a bulk modulus of 29.6 GPa. Each 1% of volume changes a by 0.64%, b by 0.24% and c by 0.12%.", "The r²SCAN+U gap changes by +13 meV when squeezed and by −14 meV when stretched, so dE/d ln V is −0.68 eV and dE/dP is 22.9 meV per GPa.", "The gap stays direct, so the least direct gap has nearly the same slope.", "The integral of the spin density's size, which is 0.10 μB per atom, changes by −0.13% when squeezed and by +0.13% when stretched, so d ln m/d ln V is 0.06. The net moment doesn't change.", "A slope of under 1 eV in the volume is within the method's error, so even its sign is unsure.", "The remaining notes are on the crystal's structure and ground state.", "The magnetic order is undecided, since the lowest states are too close to rank with confidence."]}, "run_times": {"this_property": ["r²SCAN+U relaxation in a fixed cell, 6 runs (52 atoms, 48 k-points, spin-polarised): from 84 s (4 steps) to 6.5 min (7 steps) on 16 vCPUs, summing to 20 min.", "r²SCAN+U single point with band energies, 3 runs (52 atoms, 48 k-points, bands at 22 k-points, spin-polarised): 46 to 91 s each on 16 vCPUs, summing to 3.2 min.", "Together these used 6.3 vCPU-hours."]}}